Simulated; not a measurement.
{"material": "amorphous Hf₀.₉Ti₀.₁O₂ on 4H-SiC", "family": "amorphous insulators on GaN and silicon carbide", "design": {"channel": "4H-SiC", "host": "Hf", "guest": "Ti", "share": 0.1, "nitrogen": 0}, "what": "one periodic stack of amorphous Hf₀.₉Ti₀.₁O₂ and 4H-SiC(0001), with two interfaces", "formula": "Hf28Ti3C120H24O74Si120", "method": "Quenched from the melt with the learned potential PET-MAD, and partly relaxed in r²SCAN with the channel's inner planes held. The barriers use this stack's line-up, HSE06 edges for the channel, and dielectric-dependent PBE0 edges for the vibrating glass. The channel is two mirrored halves, whose backs are capped with hydrogen and face each other across a gap.", "check_against_measurements": {"summary": "Barriers for holes were compared with 18 photoemission values from three groups, mostly of simple oxides on GaN. A change of insulator within one group's values was 0.63 eV off, against 1.03 eV for predicting no change, but among the metal oxides alone it was hardly better than predicting no change. Barriers for electrons failed the same check (1.6 eV off, no better than no change), and oxynitrides, the interface's own dipole and the other properties are unchecked.", "properties": {"barrier for holes": {"bar": "missed, with an error in a change of 0.63 eV, where 0.5 was allowed and predicting no change gives 1.03", "least_change_taken_as_resolved": "0.65 eV"}}, "failed": {"barrier for electrons": "an error in a change of 1.63 eV, against a bar of 0.50 and 1.60 for predicting no change"}}, "known_limit": "Against 12 measured cases on GaN and SiC, ten of this method's conduction edges were within about 0.8 eV, as often high as low. MgO's was about 3 eV too low, and that of an oxide of Al and Ti 1.5 eV too high. So a change in the barrier for electrons between insulators was no better than predicting none.", "caveats": ["By our own rule, a cell is partly crystallised if its cations' strongest Bragg peak is over half a perfect crystal's. Glassy ones have 0.15 to 0.4 of it, and some lie between.", "The hybrid's gaps of these glasses can miss those of real films by about 2 eV either way. Silica's is 9.9 eV against a measured 8.9 (Afanas'ev and Stesmans, 2000), and MgO's barriers on GaN are 2.3 eV for holes and 0.1 for electrons, against a measured 1.2 and 2.8 (Supardan and colleagues, 2019)."], "against_photoemission": "This very pair wasn't compared. In the check's HfO₂ on 4H-SiC, the insulator's conduction edge over the channel's valence edge is 0.23 eV above one group's measured value, and the barrier for holes is 0.57 eV above one group's measured value. This design may miss by another amount.", "quench_ps": 13.8, "partly_crystallised": false, "strongest_bragg_peak_of_the_cations": 0.29, "barriers_ev": {"electrons": 0.506, "holes": 2.183}, "r2scan_gap_at_one_k_point_ev": 1.764, "largest_force_left_ev_angstrom": 0.076, "structure_from_learned_potential": {"lattice_angstrom": [[9.228, 5.328, 0.0], [-9.228, 5.328, 0.0], [0.0, 0.0, 43.384]], "sites_fractional": [["Si", 0.9979, 0.5035, 0.6313], ["Si", 0.1654, 0.836, 0.6313], ["Si", 0.9951, 0.0022, 0.631], ["Si", 0.1643, 0.336, 0.6314], ["Si", 0.3329, 0.6707, 0.6321], ["Si", 0.3305, 0.1689, 0.6312], ["Si", 0.4955, 0.5026, 0.633], ["Si", 0.6635, 0.84, 0.6325], ["Si", 0.4975, 0.004, 0.6326], ["Si", 0.6634, 0.3377, 0.631], ["Si", 0.8322, 0.6716, 0.6338], ["Si", 0.8307, 0.1729, 0.6307], ["C", 0.1664, 0.6699, 0.6172], ["C", 0.3321, 0.0022, 0.6172], ["C", 0.1631, 0.1679, 0.6173], ["C", 0.3312, 0.5041, 0.6172], ["C", 0.4975, 0.8375, 0.6177], ["C", 0.4968, 0.3368, 0.6174], ["C", 0.6652, 0.6714, 0.6191], ["C", 0.83, 0.0041, 0.617], ["C", 0.6631, 0.1693, 0.6172], ["C", 0.8312, 0.505, 0.6177], ["C", 0.9983, 0.836, 0.6178], ["C", 0.9978, 0.3365, 0.617], ["Si", 0.167, 0.6672, 0.5737], ["Si", 0.3332, 0.0001, 0.5737], ["Si", 0.166, 0.1668, 0.5737], ["Si", 0.3331, 0.501, 0.5739], ["Si", 0.4995, 0.8339, 0.5739], ["Si", 0.4994, 0.3341, 0.5739], ["Si", 0.6665, 0.6675, 0.5746], ["Si", 0.8326, 0.0006, 0.5736], ["Si", 0.6656, 0.1666, 0.5736], ["Si", 0.833, 0.5012, 0.574], ["Si", 0.9995, 0.8334, 0.5739], ["Si", 0.9996, 0.3339, 0.5736], ["C", 0.1667, 0.5, 0.5592], ["C", 0.3333, 0.8333, 0.5592], ["C", 0.1667, 1.0, 0.5592], ["C", 0.3333, 0.3333, 0.5592], ["C", 0.5, 0.6667, 0.5592], ["C", 0.5, 0.1667, 0.5592], ["C", 0.6667, 0.5, 0.5592], ["C", 0.8333, 0.8333, 0.5592], ["C", 0.6667, 1.0, 0.5592], ["C", 0.8333, 0.3333, 0.5592], ["C", 0.0, 0.6667, 0.5592], ["C", 0.0, 0.1667, 0.5592], ["Si", 0.1667, 0.5, 0.5156], ["Si", 0.3333, 0.8333, 0.5156], ["Si", 0.1667, 1.0, 0.5156], ["Si", 0.3333, 0.3333, 0.5156], ["Si", 0.5, 0.6667, 0.5156], ["Si", 0.5, 0.1667, 0.5156], ["Si", 0.6667, 0.5, 0.5156], ["Si", 0.8333, 0.8333, 0.5156], ["Si", 0.6667, 1.0, 0.5156], ["Si", 0.8333, 0.3333, 0.5156], ["Si", 0.0, 0.6667, 0.5156], ["Si", 0.0, 0.1667, 0.5156], ["C", 0.1667, 0.6667, 0.5011], ["C", 0.3333, 0.0, 0.5011], ["C", 0.1667, 0.1667, 0.5011], ["C", 0.3333, 0.5, 0.5011], ["C", 0.5, 0.8333, 0.5011], ["C", 0.5, 0.3333, 0.5011], ["C", 0.6667, 0.6667, 0.5011], ["C", 0.8333, 0.0, 0.5011], ["C", 0.6667, 0.1667, 0.5011], ["C", 0.8333, 0.5, 0.5011], ["C", 0.0, 0.8333, 0.5011], ["C", 0.0, 0.3333, 0.5011], ["Si", 0.1667, 0.6667, 0.4575], ["Si", 0.3333, 0.0, 0.4575], ["Si", 0.1667, 0.1667, 0.4575], ["Si", 0.3333, 0.5, 0.4575], ["Si", 0.5, 0.8333, 0.4575], ["Si", 0.5, 0.3333, 0.4575], ["Si", 0.6667, 0.6667, 0.4575], ["Si", 0.8333, 0.0, 0.4575], ["Si", 0.6667, 0.1667, 0.4575], ["Si", 0.8333, 0.5, 0.4575], ["Si", 0.0, 0.8333, 0.4575], ["Si", 0.0, 0.3333, 0.4575], ["C", 1.0, 0.5, 0.4432], ["C", 0.1667, 0.8333, 0.4432], ["C", 0.0, 0.0, 0.4432], ["C", 0.1667, 0.3333, 0.4432], ["C", 0.3333, 0.6667, 0.4432], ["C", 0.3333, 0.1667, 0.4432], ["C", 0.5, 0.5, 0.4432], ["C", 0.6667, 0.8333, 0.4432], ["C", 0.5, 1.0, 0.4432], ["C", 0.6667, 0.3333, 0.4432], ["C", 0.8333, 0.6667, 0.4432], ["C", 0.8333, 0.1667, 0.4432], ["Si", 1.0, 0.5, 0.3995], ["Si", 0.1667, 0.8333, 0.3995], ["Si", 0.0, 0.0, 0.3995], ["Si", 0.1667, 0.3333, 0.3995], ["Si", 0.3333, 0.6667, 0.3995], ["Si", 0.3333, 0.1667, 0.3995], ["Si", 0.5, 0.5, 0.3995], ["Si", 0.6667, 0.8333, 0.3995], ["Si", 0.5, 1.0, 0.3995], ["Si", 0.6667, 0.3333, 0.3995], ["Si", 0.8333, 0.6667, 0.3995], ["Si", 0.8333, 0.1667, 0.3995], ["C", 0.1667, 0.6667, 0.385], ["C", 0.3333, 0.0, 0.385], ["C", 0.1667, 0.1667, 0.385], ["C", 0.3333, 0.5, 0.385], ["C", 0.5, 0.8333, 0.385], ["C", 0.5, 0.3333, 0.385], ["C", 0.6667, 0.6667, 0.385], ["C", 0.8333, 0.0, 0.385], ["C", 0.6667, 0.1667, 0.385], ["C", 0.8333, 0.5, 0.385], ["C", 0.0, 0.8333, 0.385], ["C", 0.0, 0.3333, 0.385], ["H", 0.1667, 0.6667, 0.3603], ["H", 0.3333, 0.0, 0.3603], ["H", 0.1667, 0.1667, 0.3603], ["H", 0.3333, 0.5, 0.3603], ["H", 0.5, 0.8333, 0.3603], ["H", 0.5, 0.3333, 0.3603], ["H", 0.6667, 0.6667, 0.3603], ["H", 0.8333, 0.0, 0.3603], ["H", 0.6667, 0.1667, 0.3603], ["H", 0.8333, 0.5, 0.3603], ["H", 0.0, 0.8333, 0.3603], ["H", 0.0, 0.3333, 0.3603], ["Si", 0.9993, 0.5019, 0.999], ["Si", 0.1688, 0.835, 0.0003], ["Si", 0.0045, 0.0011, 0.9996], ["Si", 0.173, 0.336, 0.9992], ["Si", 0.3368, 0.665, 0.9986], ["Si", 0.3365, 0.1655, 0.9996], ["Si", 0.5057, 0.5012, 0.9997], ["Si", 0.6684, 0.8375, 0.9979], ["Si", 0.5019, 0.0006, 0.0003], ["Si", 0.6698, 0.3338, 0.0016], ["Si", 0.8341, 0.6692, 0.9996], ["Si", 0.8374, 0.1673, 0.9994], ["C", 0.1692, 0.6669, 0.013], ["C", 0.3356, 0.0007, 0.0148], ["C", 0.1705, 0.1683, 0.0139], ["C", 0.3372, 0.4997, 0.0141], ["C", 0.5011, 0.8331, 0.0139], ["C", 0.5017, 0.3331, 0.0143], ["C", 0.6682, 0.6704, 0.0137], ["C", 0.8368, 0.001, 0.0137], ["C", 0.6709, 0.1667, 0.0147], ["C", 0.8347, 0.5027, 0.0148], ["C", 0.0016, 0.8341, 0.0143], ["C", 0.004, 0.3353, 0.0131], ["Si", 0.1673, 0.6666, 0.0573], ["Si", 0.3337, 0.0001, 0.0581], ["Si", 0.1674, 0.1672, 0.0577], ["Si", 0.3339, 0.4998, 0.0578], ["Si", 0.5001, 0.833, 0.0575], ["Si", 0.4999, 0.3332, 0.058], ["Si", 0.6667, 0.6676, 0.0576], ["Si", 0.8336, 0.9999, 0.0576], ["Si", 0.6676, 0.1664, 0.0581], ["Si", 0.8337, 0.5009, 0.0581], ["Si", 1.0, 0.8334, 0.0579], ["Si", 0.0007, 0.3336, 0.0575], ["C", 0.1667, 0.5, 0.0724], ["C", 0.3333, 0.8333, 0.0724], ["C", 0.1667, 1.0, 0.0724], ["C", 0.3333, 0.3333, 0.0724], ["C", 0.5, 0.6667, 0.0724], ["C", 0.5, 0.1667, 0.0724], ["C", 0.6667, 0.5, 0.0724], ["C", 0.8333, 0.8333, 0.0724], ["C", 0.6667, 1.0, 0.0724], ["C", 0.8333, 0.3333, 0.0724], ["C", 0.0, 0.6667, 0.0724], ["C", 0.0, 0.1667, 0.0724], ["Si", 0.1667, 0.5, 0.1161], ["Si", 0.3333, 0.8333, 0.1161], ["Si", 0.1667, 1.0, 0.1161], ["Si", 0.3333, 0.3333, 0.1161], ["Si", 0.5, 0.6667, 0.1161], ["Si", 0.5, 0.1667, 0.1161], ["Si", 0.6667, 0.5, 0.1161], ["Si", 0.8333, 0.8333, 0.1161], ["Si", 0.6667, 1.0, 0.1161], ["Si", 0.8333, 0.3333, 0.1161], ["Si", 0.0, 0.6667, 0.1161], ["Si", 0.0, 0.1667, 0.1161], ["C", 0.1667, 0.6667, 0.1306], ["C", 0.3333, 0.0, 0.1306], ["C", 0.1667, 0.1667, 0.1306], ["C", 0.3333, 0.5, 0.1306], ["C", 0.5, 0.8333, 0.1306], ["C", 0.5, 0.3333, 0.1306], ["C", 0.6667, 0.6667, 0.1306], ["C", 0.8333, 0.0, 0.1306], ["C", 0.6667, 0.1667, 0.1306], ["C", 0.8333, 0.5, 0.1306], ["C", 0.0, 0.8333, 0.1306], ["C", 0.0, 0.3333, 0.1306], ["Si", 0.1667, 0.6667, 0.1741], ["Si", 0.3333, 0.0, 0.1741], ["Si", 0.1667, 0.1667, 0.1741], ["Si", 0.3333, 0.5, 0.1741], ["Si", 0.5, 0.8333, 0.1741], ["Si", 0.5, 0.3333, 0.1741], ["Si", 0.6667, 0.6667, 0.1741], ["Si", 0.8333, 0.0, 0.1741], ["Si", 0.6667, 0.1667, 0.1741], ["Si", 0.8333, 0.5, 0.1741], ["Si", 0.0, 0.8333, 0.1741], ["Si", 0.0, 0.3333, 0.1741], ["C", 1.0, 0.5, 0.1885], ["C", 0.1667, 0.8333, 0.1885], ["C", 0.0, 0.0, 0.1885], ["C", 0.1667, 0.3333, 0.1885], ["C", 0.3333, 0.6667, 0.1885], ["C", 0.3333, 0.1667, 0.1885], ["C", 0.5, 0.5, 0.1885], ["C", 0.6667, 0.8333, 0.1885], ["C", 0.5, 1.0, 0.1885], ["C", 0.6667, 0.3333, 0.1885], ["C", 0.8333, 0.6667, 0.1885], ["C", 0.8333, 0.1667, 0.1885], ["Si", 1.0, 0.5, 0.2321], ["Si", 0.1667, 0.8333, 0.2321], ["Si", 0.0, 0.0, 0.2321], ["Si", 0.1667, 0.3333, 0.2321], ["Si", 0.3333, 0.6667, 0.2321], ["Si", 0.3333, 0.1667, 0.2321], ["Si", 0.5, 0.5, 0.2321], ["Si", 0.6667, 0.8333, 0.2321], ["Si", 0.5, 1.0, 0.2321], ["Si", 0.6667, 0.3333, 0.2321], ["Si", 0.8333, 0.6667, 0.2321], ["Si", 0.8333, 0.1667, 0.2321], ["C", 0.1667, 0.6667, 0.2467], ["C", 0.3333, 0.0, 0.2467], ["C", 0.1667, 0.1667, 0.2467], ["C", 0.3333, 0.5, 0.2467], ["C", 0.5, 0.8333, 0.2467], ["C", 0.5, 0.3333, 0.2467], ["C", 0.6667, 0.6667, 0.2467], ["C", 0.8333, 0.0, 0.2467], ["C", 0.6667, 0.1667, 0.2467], ["C", 0.8333, 0.5, 0.2467], ["C", 0.0, 0.8333, 0.2467], ["C", 0.0, 0.3333, 0.2467], ["H", 0.1667, 0.6667, 0.2713], ["H", 0.3333, 0.0, 0.2713], ["H", 0.1667, 0.1667, 0.2713], ["H", 0.3333, 0.5, 0.2713], ["H", 0.5, 0.8333, 0.2713], ["H", 0.5, 0.3333, 0.2713], ["H", 0.6667, 0.6667, 0.2713], ["H", 0.8333, 0.0, 0.2713], ["H", 0.6667, 0.1667, 0.2713], ["H", 0.8333, 0.5, 0.2713], ["H", 0.0, 0.8333, 0.2713], ["H", 0.0, 0.3333, 0.2713], ["O", 0.2971, 0.3063, 0.7296], ["O", 0.1468, 0.6787, 0.8533], ["O", 0.1035, 0.9691, 0.7196], ["Hf", 0.3158, 0.4521, 0.7001], ["O", 0.409, 0.7975, 0.8419], ["O", 0.8425, 0.6872, 0.6716], ["O", 0.6901, 0.8028, 0.7859], ["O", 0.1696, 0.8505, 0.9628], ["O", 0.6889, 0.0384, 0.7158], ["O", 0.9075, 0.2663, 0.846], ["O", 0.164, 0.4706, 0.8288], ["Hf", 0.2509, 0.6845, 0.8083], ["O", 0.5421, 0.9227, 0.7597], ["O", 0.5114, 0.4501, 0.7911], ["Hf", 0.873, 0.5242, 0.7605], ["O", 0.3604, 0.0658, 0.907], ["Hf", 0.1298, 0.1502, 0.7523], ["Hf", 0.0934, 0.4521, 0.8749], ["O", 0.3229, 0.1541, 0.6686], ["O", 0.8073, 0.4193, 0.8024], ["O", 0.7947, 0.3583, 0.7334], ["O", 0.4437, 0.5411, 0.8456], ["Hf", 0.9552, 0.6829, 0.8671], ["O", 0.2884, 0.5747, 0.8942], ["Ti", 0.8537, 0.0381, 0.6933], ["Hf", 0.6748, 0.2181, 0.7017], ["O", 0.1848, 0.5108, 0.7207], ["O", 0.6638, 0.1947, 0.9154], ["O", 0.2762, 0.8763, 0.7946], ["Hf", 0.8414, 0.3871, 0.9282], ["O", 0.9786, 0.4968, 0.9619], ["O", 0.8197, 0.157, 0.7852], ["Hf", 0.8342, 0.8192, 0.8196], ["O", 0.691, 0.4623, 0.9159], ["O", 0.3414, 0.1572, 0.9614], ["Hf", 0.4438, 0.0431, 0.7708], ["O", 0.499, 0.8834, 0.8977], ["O", 0.5093, 0.298, 0.8616], ["Hf", 0.3167, 0.8718, 0.8762], ["O", 0.131, 0.8162, 0.9006], ["Hf", 0.6419, 0.9974, 0.932], ["O", 0.3773, 0.3369, 0.9109], ["Ti", 0.721, 0.6418, 0.9265], ["O", 0.6692, 0.8548, 0.9602], ["O", 0.0066, 0.6695, 0.7275], ["O", 0.0088, 0.7842, 0.8224], ["Hf", 0.5598, 0.6241, 0.7635], ["O", 0.4854, 0.6528, 0.7233], ["O", 0.1695, 0.8357, 0.6697], ["O", 0.3392, 0.6803, 0.6711], ["O", 0.5597, 0.6535, 0.9097], ["O", 0.8247, 0.1756, 0.6694], ["Hf", 0.0218, 0.1692, 0.9322], ["O", 0.513, 0.4996, 0.9615], ["O", 0.783, 0.8663, 0.7224], ["Hf", 0.9077, 0.0934, 0.8637], ["O", 0.4825, 0.1326, 0.7258], ["O", 0.48, 0.4982, 0.6699], ["O", 0.1199, 0.2603, 0.8753], ["O", 0.9698, 0.9964, 0.6691], ["Hf", 0.5098, 0.2615, 0.9294], ["Hf", 0.6132, 0.383, 0.8232], ["Hf", 0.9667, 0.343, 0.8024], ["O", 0.1822, 0.3365, 0.96], ["O", 0.006, 0.5132, 0.6684], ["O", 0.9252, 0.4975, 0.8856], ["O", 0.3766, 0.6084, 0.7862], ["O", 0.2692, 0.0888, 0.7708], ["O", 0.0631, 0.5516, 0.7816], ["Hf", 0.7598, 0.9917, 0.7593], ["O", 0.9776, 0.9728, 0.7828], ["Hf", 0.314, 0.4159, 0.8118], ["Hf", 0.2924, 0.197, 0.8736], ["O", 0.1234, 0.2947, 0.7835], ["O", 0.5091, 0.0063, 0.9628], ["Hf", 0.5039, 0.8399, 0.7051], ["O", 0.3422, 0.6457, 0.9613], ["O", 0.1176, 0.0714, 0.9076], ["O", 0.6608, 0.8653, 0.6703], ["O", 0.0003, 0.9985, 0.8422], ["Hf", 0.5206, 0.7248, 0.8683], ["Hf", 0.9066, 0.7791, 0.7122], ["O", 0.4949, 0.0077, 0.6715], ["O", 0.2666, 0.2175, 0.8266], ["Hf", 0.1455, 0.6428, 0.6997], ["Ti", 0.1814, 0.967, 0.9309], ["O", 0.9952, 0.3369, 0.914], ["O", 0.828, 0.6756, 0.962], ["O", 0.1668, 0.3363, 0.6685], ["O", 0.663, 0.3328, 0.6684], ["O", 0.0217, 0.0149, 0.9616], ["O", 0.9537, 0.1324, 0.7286], ["O", 0.7228, 0.8771, 0.8504], ["O", 0.7567, 0.612, 0.8382], ["Hf", 0.2921, 0.0094, 0.6999], ["Hf", 0.166, 0.9938, 0.8115], ["O", 0.7593, 0.6269, 0.7493], ["O", 0.8522, 0.7429, 0.8976], ["O", 0.5409, 0.1919, 0.8006], ["O", 0.32, 0.8396, 0.7179], ["O", 0.8346, 0.0435, 0.9066], ["Hf", 0.3644, 0.5133, 0.932], ["O", 0.6684, 0.3289, 0.9641], ["O", 0.2764, 0.005, 0.8513], ["O", 0.8422, 0.1636, 0.9607]]}, "structure_after_r2scan": {"lattice_angstrom": [[9.228, 5.328, 0.0], [-9.228, 5.328, 0.0], [0.0, 0.0, 43.384]], "sites_fractional": [["Si", 0.9979, 0.5001, 0.6314], ["Si", 0.1655, 0.8327, 0.6313], ["Si", 0.9957, 0.0003, 0.6311], ["Si", 0.1641, 0.3329, 0.6313], ["Si", 0.3326, 0.6668, 0.631], ["Si", 0.3304, 0.1653, 0.6315], ["Si", 0.4955, 0.4988, 0.6329], ["Si", 0.6643, 0.8359, 0.6316], ["Si", 0.4975, 0.001, 0.6322], ["Si", 0.6638, 0.3341, 0.6318], ["Si", 0.8325, 0.6686, 0.6338], ["Si", 0.8304, 0.1688, 0.6312], ["C", 0.1658, 0.6668, 0.6171], ["C", 0.3318, 0.9993, 0.6171], ["C", 0.1638, 0.1656, 0.6173], ["C", 0.3311, 0.5004, 0.617], ["C", 0.498, 0.8346, 0.6174], ["C", 0.4974, 0.3334, 0.6177], ["C", 0.6652, 0.6676, 0.6189], ["C", 0.8306, 0.0016, 0.6169], ["C", 0.6638, 0.1669, 0.6174], ["C", 0.8311, 0.5018, 0.6181], ["C", 0.9985, 0.8339, 0.6181], ["C", 0.9973, 0.3332, 0.6172], ["Si", 0.1667, 0.6666, 0.5736], ["Si", 0.3333, 0.9997, 0.5737], ["Si", 0.1661, 0.1663, 0.5737], ["Si", 0.333, 0.5001, 0.5737], ["Si", 0.4996, 0.8336, 0.5737], ["Si", 0.4995, 0.3334, 0.574], ["Si", 0.6664, 0.6665, 0.5745], ["Si", 0.8328, 0.0003, 0.5735], ["Si", 0.666, 0.1664, 0.5737], ["Si", 0.8327, 0.5006, 0.5741], ["Si", 0.9996, 0.8332, 0.574], ["Si", 0.9994, 0.3331, 0.5737], ["C", 0.1667, 0.5, 0.5592], ["C", 0.3333, 0.8333, 0.5592], ["C", 0.1667, 1.0, 0.5592], ["C", 0.3333, 0.3333, 0.5592], ["C", 0.5, 0.6667, 0.5592], ["C", 0.5, 0.1667, 0.5592], ["C", 0.6667, 0.5, 0.5592], ["C", 0.8333, 0.8333, 0.5592], ["C", 0.6667, 1.0, 0.5592], ["C", 0.8333, 0.3333, 0.5592], ["C", 0.0, 0.6667, 0.5592], ["C", 0.0, 0.1667, 0.5592], ["Si", 0.1667, 0.5, 0.5156], ["Si", 0.3333, 0.8333, 0.5156], ["Si", 0.1667, 1.0, 0.5156], ["Si", 0.3333, 0.3333, 0.5156], ["Si", 0.5, 0.6667, 0.5156], ["Si", 0.5, 0.1667, 0.5156], ["Si", 0.6667, 0.5, 0.5156], ["Si", 0.8333, 0.8333, 0.5156], ["Si", 0.6667, 1.0, 0.5156], ["Si", 0.8333, 0.3333, 0.5156], ["Si", 0.0, 0.6667, 0.5156], ["Si", 0.0, 0.1667, 0.5156], ["C", 0.1667, 0.6667, 0.5011], ["C", 0.3333, 0.0, 0.5011], ["C", 0.1667, 0.1667, 0.5011], ["C", 0.3333, 0.5, 0.5011], ["C", 0.5, 0.8333, 0.5011], ["C", 0.5, 0.3333, 0.5011], ["C", 0.6667, 0.6667, 0.5011], ["C", 0.8333, 0.0, 0.5011], ["C", 0.6667, 0.1667, 0.5011], ["C", 0.8333, 0.5, 0.5011], ["C", 0.0, 0.8333, 0.5011], ["C", 0.0, 0.3333, 0.5011], ["Si", 0.1667, 0.6667, 0.4575], ["Si", 0.3333, 0.0, 0.4575], ["Si", 0.1667, 0.1667, 0.4575], ["Si", 0.3333, 0.5, 0.4575], ["Si", 0.5, 0.8333, 0.4575], ["Si", 0.5, 0.3333, 0.4575], ["Si", 0.6667, 0.6667, 0.4575], ["Si", 0.8333, 0.0, 0.4575], ["Si", 0.6667, 0.1667, 0.4575], ["Si", 0.8333, 0.5, 0.4575], ["Si", 0.0, 0.8333, 0.4575], ["Si", 0.0, 0.3333, 0.4575], ["C", 1.0, 0.5, 0.4432], ["C", 0.1667, 0.8333, 0.4432], ["C", 0.0, 0.0, 0.4432], ["C", 0.1667, 0.3333, 0.4432], ["C", 0.3333, 0.6667, 0.4432], ["C", 0.3333, 0.1667, 0.4432], ["C", 0.5, 0.5, 0.4432], ["C", 0.6667, 0.8333, 0.4432], ["C", 0.5, 1.0, 0.4432], ["C", 0.6667, 0.3333, 0.4432], ["C", 0.8333, 0.6667, 0.4432], ["C", 0.8333, 0.1667, 0.4432], ["Si", 1.0, 0.5, 0.3995], ["Si", 0.1667, 0.8333, 0.3995], ["Si", 0.0, 0.0, 0.3995], ["Si", 0.1667, 0.3333, 0.3995], ["Si", 0.3333, 0.6667, 0.3995], ["Si", 0.3333, 0.1667, 0.3995], ["Si", 0.5, 0.5, 0.3995], ["Si", 0.6667, 0.8333, 0.3995], ["Si", 0.5, 1.0, 0.3995], ["Si", 0.6667, 0.3333, 0.3995], ["Si", 0.8333, 0.6667, 0.3995], ["Si", 0.8333, 0.1667, 0.3995], ["C", 0.1667, 0.6667, 0.385], ["C", 0.3333, 0.0, 0.385], ["C", 0.1667, 0.1667, 0.385], ["C", 0.3333, 0.5, 0.385], ["C", 0.5, 0.8333, 0.385], ["C", 0.5, 0.3333, 0.385], ["C", 0.6667, 0.6667, 0.385], ["C", 0.8333, 0.0, 0.385], ["C", 0.6667, 0.1667, 0.385], ["C", 0.8333, 0.5, 0.385], ["C", 0.0, 0.8333, 0.385], ["C", 0.0, 0.3333, 0.385], ["H", 0.1667, 0.6667, 0.3603], ["H", 0.3333, 0.0, 0.3603], ["H", 0.1667, 0.1667, 0.3603], ["H", 0.3333, 0.5, 0.3603], ["H", 0.5, 0.8333, 0.3603], ["H", 0.5, 0.3333, 0.3603], ["H", 0.6667, 0.6667, 0.3603], ["H", 0.8333, 0.0, 0.3603], ["H", 0.6667, 0.1667, 0.3603], ["H", 0.8333, 0.5, 0.3603], ["H", 0.0, 0.8333, 0.3603], ["H", 0.0, 0.3333, 0.3603], ["Si", 0.9989, 0.5004, 0.9995], ["Si", 0.1678, 0.8329, 0.0009], ["Si", 0.0026, 0.0003, 1.0], ["Si", 0.172, 0.3332, 0.9993], ["Si", 0.3361, 0.6631, 0.9987], ["Si", 0.336, 0.1631, 0.9998], ["Si", 0.5053, 0.4995, 0.0002], ["Si", 0.6679, 0.8359, 0.9987], ["Si", 0.5012, 0.9986, 0.0004], ["Si", 0.6691, 0.3316, 0.0019], ["Si", 0.8335, 0.6675, 0.0001], ["Si", 0.8364, 0.1662, 0.9993], ["C", 0.1688, 0.6652, 0.0133], ["C", 0.3352, 0.9987, 0.0149], ["C", 0.1702, 0.1666, 0.014], ["C", 0.3365, 0.4979, 0.0142], ["C", 0.5001, 0.8314, 0.014], ["C", 0.5012, 0.3313, 0.0145], ["C", 0.6679, 0.6688, 0.014], ["C", 0.8356, 0.0002, 0.014], ["C", 0.6699, 0.165, 0.0148], ["C", 0.834, 0.501, 0.0149], ["C", 0.0008, 0.8331, 0.0144], ["C", 0.0036, 0.3337, 0.0131], ["Si", 0.1672, 0.6663, 0.0575], ["Si", 0.3337, 0.9998, 0.0581], ["Si", 0.1675, 0.1668, 0.0577], ["Si", 0.3337, 0.4994, 0.0578], ["Si", 0.4998, 0.8326, 0.0576], ["Si", 0.4997, 0.3328, 0.058], ["Si", 0.6666, 0.6674, 0.0577], ["Si", 0.8334, 0.9999, 0.0576], ["Si", 0.6675, 0.166, 0.0581], ["Si", 0.8335, 0.5005, 0.0581], ["Si", 0.9997, 0.8332, 0.0579], ["Si", 0.0006, 0.3332, 0.0574], ["C", 0.1667, 0.5, 0.0724], ["C", 0.3333, 0.8333, 0.0724], ["C", 0.1667, 1.0, 0.0724], ["C", 0.3333, 0.3333, 0.0724], ["C", 0.5, 0.6667, 0.0724], ["C", 0.5, 0.1667, 0.0724], ["C", 0.6667, 0.5, 0.0724], ["C", 0.8333, 0.8333, 0.0724], ["C", 0.6667, 1.0, 0.0724], ["C", 0.8333, 0.3333, 0.0724], ["C", 0.0, 0.6667, 0.0724], ["C", 0.0, 0.1667, 0.0724], ["Si", 0.1667, 0.5, 0.1161], ["Si", 0.3333, 0.8333, 0.1161], ["Si", 0.1667, 1.0, 0.1161], ["Si", 0.3333, 0.3333, 0.1161], ["Si", 0.5, 0.6667, 0.1161], ["Si", 0.5, 0.1667, 0.1161], ["Si", 0.6667, 0.5, 0.1161], ["Si", 0.8333, 0.8333, 0.1161], ["Si", 0.6667, 1.0, 0.1161], ["Si", 0.8333, 0.3333, 0.1161], ["Si", 0.0, 0.6667, 0.1161], ["Si", 0.0, 0.1667, 0.1161], ["C", 0.1667, 0.6667, 0.1306], ["C", 0.3333, 0.0, 0.1306], ["C", 0.1667, 0.1667, 0.1306], ["C", 0.3333, 0.5, 0.1306], ["C", 0.5, 0.8333, 0.1306], ["C", 0.5, 0.3333, 0.1306], ["C", 0.6667, 0.6667, 0.1306], ["C", 0.8333, 0.0, 0.1306], ["C", 0.6667, 0.1667, 0.1306], ["C", 0.8333, 0.5, 0.1306], ["C", 0.0, 0.8333, 0.1306], ["C", 0.0, 0.3333, 0.1306], ["Si", 0.1667, 0.6667, 0.1741], ["Si", 0.3333, 0.0, 0.1741], ["Si", 0.1667, 0.1667, 0.1741], ["Si", 0.3333, 0.5, 0.1741], ["Si", 0.5, 0.8333, 0.1741], ["Si", 0.5, 0.3333, 0.1741], ["Si", 0.6667, 0.6667, 0.1741], ["Si", 0.8333, 0.0, 0.1741], ["Si", 0.6667, 0.1667, 0.1741], ["Si", 0.8333, 0.5, 0.1741], ["Si", 0.0, 0.8333, 0.1741], ["Si", 0.0, 0.3333, 0.1741], ["C", 1.0, 0.5, 0.1885], ["C", 0.1667, 0.8333, 0.1885], ["C", 0.0, 0.0, 0.1885], ["C", 0.1667, 0.3333, 0.1885], ["C", 0.3333, 0.6667, 0.1885], ["C", 0.3333, 0.1667, 0.1885], ["C", 0.5, 0.5, 0.1885], ["C", 0.6667, 0.8333, 0.1885], ["C", 0.5, 1.0, 0.1885], ["C", 0.6667, 0.3333, 0.1885], ["C", 0.8333, 0.6667, 0.1885], ["C", 0.8333, 0.1667, 0.1885], ["Si", 1.0, 0.5, 0.2321], ["Si", 0.1667, 0.8333, 0.2321], ["Si", 0.0, 0.0, 0.2321], ["Si", 0.1667, 0.3333, 0.2321], ["Si", 0.3333, 0.6667, 0.2321], ["Si", 0.3333, 0.1667, 0.2321], ["Si", 0.5, 0.5, 0.2321], ["Si", 0.6667, 0.8333, 0.2321], ["Si", 0.5, 1.0, 0.2321], ["Si", 0.6667, 0.3333, 0.2321], ["Si", 0.8333, 0.6667, 0.2321], ["Si", 0.8333, 0.1667, 0.2321], ["C", 0.1667, 0.6667, 0.2467], ["C", 0.3333, 0.0, 0.2467], ["C", 0.1667, 0.1667, 0.2467], ["C", 0.3333, 0.5, 0.2467], ["C", 0.5, 0.8333, 0.2467], ["C", 0.5, 0.3333, 0.2467], ["C", 0.6667, 0.6667, 0.2467], ["C", 0.8333, 0.0, 0.2467], ["C", 0.6667, 0.1667, 0.2467], ["C", 0.8333, 0.5, 0.2467], ["C", 0.0, 0.8333, 0.2467], ["C", 0.0, 0.3333, 0.2467], ["H", 0.1667, 0.6667, 0.2713], ["H", 0.3333, 0.0, 0.2713], ["H", 0.1667, 0.1667, 0.2713], ["H", 0.3333, 0.5, 0.2713], ["H", 0.5, 0.8333, 0.2713], ["H", 0.5, 0.3333, 0.2713], ["H", 0.6667, 0.6667, 0.2713], ["H", 0.8333, 0.0, 0.2713], ["H", 0.6667, 0.1667, 0.2713], ["H", 0.8333, 0.5, 0.2713], ["H", 0.0, 0.8333, 0.2713], ["H", 0.0, 0.3333, 0.2713], ["O", 0.2911, 0.289, 0.7287], ["O", 0.1472, 0.6648, 0.8532], ["O", 0.102, 0.9545, 0.7201], ["Hf", 0.3143, 0.4388, 0.7], ["O", 0.4086, 0.7829, 0.8419], ["O", 0.8429, 0.6819, 0.6718], ["O", 0.6915, 0.7862, 0.7856], ["O", 0.1694, 0.8436, 0.9633], ["O", 0.6771, 0.0173, 0.7166], ["O", 0.9114, 0.2625, 0.8472], ["O", 0.1663, 0.4578, 0.8291], ["Hf", 0.2522, 0.6741, 0.808], ["O", 0.5473, 0.926, 0.7663], ["O", 0.5131, 0.4378, 0.7914], ["Hf", 0.8722, 0.5068, 0.7603], ["O", 0.3668, 0.056, 0.9073], ["Hf", 0.1246, 0.1353, 0.7526], ["Hf", 0.0926, 0.4424, 0.8755], ["O", 0.3223, 0.1475, 0.6689], ["O", 0.807, 0.4039, 0.8023], ["O", 0.7936, 0.3372, 0.7341], ["O", 0.4446, 0.5258, 0.846], ["Hf", 0.9594, 0.6736, 0.8683], ["O", 0.2918, 0.5646, 0.8939], ["Ti", 0.8505, 0.026, 0.6942], ["Hf", 0.6708, 0.2024, 0.7014], ["O", 0.1884, 0.5044, 0.7202], ["O", 0.6653, 0.188, 0.9155], ["O", 0.274, 0.8662, 0.7952], ["Hf", 0.8438, 0.3778, 0.9296], ["O", 0.9791, 0.4959, 0.9625], ["O", 0.8305, 0.1325, 0.7901], ["Hf", 0.834, 0.8061, 0.8202], ["O", 0.6931, 0.4559, 0.9164], ["O", 0.3433, 0.1526, 0.9615], ["Hf", 0.4423, 0.0374, 0.7719], ["O", 0.5003, 0.8734, 0.8978], ["O", 0.5111, 0.2863, 0.8625], ["Hf", 0.3201, 0.8608, 0.8757], ["O", 0.1375, 0.8039, 0.9008], ["Hf", 0.6426, 0.9917, 0.9325], ["O", 0.3768, 0.3278, 0.9115], ["Ti", 0.7233, 0.6343, 0.9267], ["O", 0.6682, 0.8526, 0.961], ["O", 0.0063, 0.6552, 0.7279], ["O", 0.0102, 0.7758, 0.8242], ["Hf", 0.56, 0.6091, 0.7633], ["O", 0.486, 0.6432, 0.7234], ["O", 0.1717, 0.8289, 0.6697], ["O", 0.3397, 0.6742, 0.67], ["O", 0.5621, 0.6462, 0.9103], ["O", 0.8205, 0.1645, 0.6701], ["Hf", 0.0276, 0.1633, 0.931], ["O", 0.5128, 0.4963, 0.962], ["O", 0.7849, 0.856, 0.7231], ["Hf", 0.899, 0.0798, 0.8632], ["O", 0.4809, 0.123, 0.7262], ["O", 0.4797, 0.4927, 0.6699], ["O", 0.1093, 0.2402, 0.8785], ["O", 0.972, 0.9971, 0.6693], ["Hf", 0.5129, 0.2537, 0.9296], ["Hf", 0.6154, 0.3738, 0.8245], ["Hf", 0.9692, 0.3306, 0.8031], ["O", 0.1832, 0.3315, 0.9602], ["O", 0.0068, 0.5076, 0.6685], ["O", 0.9265, 0.4886, 0.8866], ["O", 0.3791, 0.5974, 0.7861], ["O", 0.2686, 0.0841, 0.7721], ["O", 0.0636, 0.5389, 0.7819], ["Hf", 0.7525, 0.9776, 0.7607], ["O", 0.981, 0.9575, 0.7832], ["Hf", 0.3159, 0.4047, 0.8117], ["Hf", 0.2939, 0.1866, 0.8746], ["O", 0.127, 0.2835, 0.7835], ["O", 0.5086, 0.003, 0.9627], ["Hf", 0.5007, 0.8217, 0.7018], ["O", 0.3421, 0.6423, 0.9614], ["O", 0.1223, 0.0564, 0.9085], ["O", 0.6623, 0.8558, 0.6695], ["O", 0.9969, 0.9895, 0.8421], ["Hf", 0.5176, 0.7094, 0.8689], ["Hf", 0.9042, 0.7645, 0.7131], ["O", 0.4949, 0.0012, 0.6711], ["O", 0.2626, 0.2083, 0.8286], ["Hf", 0.1466, 0.6356, 0.6996], ["Ti", 0.1912, 0.9571, 0.9308], ["O", 0.0032, 0.337, 0.9157], ["O", 0.8273, 0.6723, 0.9624], ["O", 0.1657, 0.3312, 0.6685], ["O", 0.6629, 0.3251, 0.6693], ["O", 0.0147, 0.0148, 0.9622], ["O", 0.9468, 0.1212, 0.7295], ["O", 0.7199, 0.8622, 0.8508], ["O", 0.7583, 0.5991, 0.8387], ["Hf", 0.293, 0.002, 0.6997], ["Hf", 0.1652, 0.9846, 0.8124], ["O", 0.758, 0.61, 0.7491], ["O", 0.8567, 0.7358, 0.8979], ["O", 0.5381, 0.1817, 0.8023], ["O", 0.325, 0.8311, 0.7175], ["O", 0.836, 0.0377, 0.9067], ["Hf", 0.3647, 0.5076, 0.9331], ["O", 0.6682, 0.3242, 0.9643], ["O", 0.2757, 0.9948, 0.852], ["O", 0.8398, 0.1649, 0.9604]]}, "definitions": "The barrier for holes is the channel's valence edge less the insulator's, and that for electrons is the insulator's conduction edge less the channel's. By our own rule, the glass's valence edge passes over one filled level for every 20 anions, which in oxides usually puts it 0.2 to 0.7 eV under the highest, and with nitrogen can put it further. Its conduction edge passes over up to as many empty levels that are spread over fewer than ten atoms.", "run_times": ["r²SCAN and HSE06 on the channel's crystal (8 atoms): 8 s on 16 vCPUs (Intel Xeon).", "melt, quench and vibrations of the glass with PET-MAD, 6 runs (99 atoms): 1,401 to 1,451 s each on 4 vCPUs (AMD EPYC).", "r²SCAN relaxation of the glass in the DFT code, 6 runs (99 atoms): 182 to 562 s each on 16 vCPUs (AMD EPYC).", "levels of the glass in the DFT code, once with HSE06 and twice with dielectric-dependent PBE0, 6 runs (99 atoms): 435 to 839 s each on 16 vCPUs (AMD EPYC, Intel Xeon).", "melt and quench of the insulator on the channel with PET-MAD, 10 runs (273 atoms): 812 to 2,491 s each on 16 vCPUs (AMD EPYC, Intel Xeon).", "r²SCAN relaxation of the stack in the DFT code, 10 runs (369 atoms): 227 to 455 s each on 16 vCPUs (AMD EPYC, Intel Xeon)."]}